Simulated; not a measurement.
{"formula": "Sr5Ge2N6", "space_group": "C2/c", "property": "point defect", "of": {"defect": "V on Ge's site"}, "method": {"name": "HSE06 supercell at one k-point, with the atoms held where r²SCAN left them after a search in PBEsol, and corrected for its size", "program": "VASP 6.6.1, with our DFT code for the band gap and the permittivities, and pydefect 0.10.1 for the correction", "known_error": "Twelve levels of V to Ni in five semiconductors, none an oxide or halide, lay 0.2 eV too near the valence band on average and up to 0.75."}, "notes": ["Charges from +1 to −1 were calculated, in a supercell of 78 atoms whose images lie 10.4 Å apart. There, at one mean-value k-point, away from Γ, VASP relaxed 17 defect structures with PBEsol, and then, with r²SCAN, the best at each charge that the defect held. A relaxation stops, often at its first step in the second functional, once it is predicted to gain under 4 meV more in the first or 8 meV in the second, and that gain is counted. One that runs out of steps may have up to 50 meV left. The size correction (after Kumagai and Oba) uses a static permittivity of 17 to 37 by axis.", "VASP then ran HSE06 on four of the defect's structures and on the perfect cell, with the atoms held. Those are the states that were stable in r²SCAN or might become so, with any other spin that lay lowest in PBEsol but that neither of the two could hold, and the hybrid hasn't tested any other charge. The valence-band top is the perfect cell's highest level, moved by r²SCAN's step from its k-point to the true top, and the gap of 2.5 eV is HSE06's by our DFT code.", "Where V has a partly filled d or f shell, its levels are less sure, since its structures and spins come from semilocal functionals, and a hybrid too can misplace such a shell.", "Only the nearest neighbours are listed, so longer bonds may be left out.", "The remaining notes are on the crystal's structure and ground state.", "The gap in r²SCAN is typically 20 to 30% too narrow, by our tests."], "caution": "Some of these results are doubtful; see the notes after them.", "values": {"host_band_gap_eV": 2.51, "stable_charges": [1, 0], "further_charges_may_be_stable": true, "transition_levels": [{"charges": "+1/0", "above_valence_band_eV": 2.34, "below_conduction_band_eV": 0.17}]}, "structure": {"cell": {"a": 10.381, "b": 6.556, "c": 13.561, "beta": 100.17}, "sites": [["Sr", "4e", 0, 0.1215, 0.25], ["Sr", "8f", 0.0581, 0.2344, 0.9968], ["Sr", "8f", 0.1553, 0.4122, 0.7155], ["Ge", "8f", 0.223, 0.3746, 0.4239], ["N", "8f", 0.0564, 0.4613, 0.373], ["N", "8f", 0.1484, 0.0435, 0.6483], ["N", "8f", 0.2169, 0.0744, 0.4364]], "relaxed_in": "r²SCAN", "starting_structure": "a calculated one from the Materials Project"}, "ground_state": {"method": "r²SCAN", "program": "our DFT code", "energy_above_hull_meV_per_atom": 0, "magnetic_order": "none"}, "notes_on_the_results": {"notes": ["As the Fermi level rises through the gap, the defect's charge goes from +1 to 0. (+1/0) lies 2.34 eV above the valence-band top and 0.17 eV below the conduction-band bottom. No negative state was found to be stable in the gap (but no starting structure put a second electron into the first one's distortion).", "Counting from the valence-band top, the study from r²SCAN's energies, in the same gap, has (+1/0) at 2.22 eV. That study's energy at a charge of 0 isn't plain r²SCAN's, whose self-interaction tends to spread a carrier. The trapped electron's energy is taken from its orbital, as calculated in the same structure without that carrier.", "At a charge of +1, it has 4 N at 1.78 to 1.88 Å, where Ge had 4 N at 1.84 to 1.98 Å. At a charge of 0, with one unpaired electron and 84% of the atoms' spin on one V, it has 4 N at 1.80 to 2.00 Å, where Ge had 4 N at 1.84 to 1.98 Å.", "HSE06 often makes so wide a gap too narrow, by a few tenths of an eV or, in the widest, by over 2 eV, so levels may lie further from one edge or both than is given, and one just inside the true gap may be missed."]}, "run_times": {"this_property": ["Our DFT code, r²SCAN single point (26 atoms, 24 k-points): 23 s on 4 vCPUs (AMD EPYC).", "Our DFT code, HSE06 single point with band energies (26 atoms, 30 k-points, bands at 3 k-points): 4.0 min on 16 vCPUs (AMD EPYC).", "Our DFT code, r²SCAN single point with band energies (26 atoms, 50 k-points, bands at 4 k-points): 26 s on 16 vCPUs (Intel Xeon).", "Our DFT code, r²SCAN DFPT Γ-point phonons, permittivity and Born charges with their ground state (26 atoms, 32 k-points, further k-points of its own for the field's response): 2.4 min on 16 vCPUs (AMD EPYC).", "Our DFT code, r²SCAN DFPT Γ-point phonons with their ground state (26 atoms, 147 k-points): 4.1 min on 16 vCPUs (AMD EPYC).", "pydefect, finite-size charge corrections, 24 runs: 2 to 6 s each on 4 vCPUs, summing to 76 s.", "Its runs, timed or not, include those on the perfect crystal, and the semilocal search for the defect's structures."]}}